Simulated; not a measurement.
{"formula": "Mg2Cd2Te3Se", "space_group": "C2", "property": "point defect", "of": {"defect": "Mg vacancy"}, "method": {"name": "DD-RSH-CAM supercell at one k-point, with the atoms held where r²SCAN+rVV10 left them after a search in PBEsol, and corrected for its size", "program": "VASP 6.6.1, with our DFT code for the band gap and the permittivities, and pydefect 0.10.1 for the correction"}, "notes": ["Charges from +4 to −2 were calculated, in a supercell of 48 atoms whose images lie 11.9 Å apart. There, at one mean-value k-point, away from Γ, VASP relaxed 52 defect structures with PBEsol, and then, with r²SCAN+rVV10, the best at each charge that the defect held. A relaxation stops, often at its first step in the second functional, once it is predicted to gain under 4 meV more in the first or 8 meV in the second, and that gain is counted. One that runs out of steps may have up to 50 meV left. The size correction (after Kumagai and Oba) uses a static permittivity of 8.5 to 8.6 by axis.", "The remaining notes are on the crystal's structure and ground state.", "The gap in r²SCAN+rVV10 is typically 20 to 30% too narrow, by our tests.", "With spin–orbit coupling a gap in r²SCAN+rVV10 is usually too narrow, so it needn't be nearer the real one than the gap without."], "caution": "Some of these results are doubtful; see the notes after them.", "values": {"host_band_gap_eV": 2.88, "stable_charges": [3, 2, 0, -1, -2], "further_charges_may_be_stable": true, "transition_levels": [{"charges": "+3/+2", "above_valence_band_eV": 0.09, "below_conduction_band_eV": 2.78}, {"charges": "+2/0", "above_valence_band_eV": 0.8, "below_conduction_band_eV": 2.07}, {"charges": "0/-1", "above_valence_band_eV": 1.24, "below_conduction_band_eV": 1.64}, {"charges": "-1/-2", "above_valence_band_eV": 1.25, "below_conduction_band_eV": 1.63}]}, "structure": {"cell": {"a": 14.217, "b": 6.359, "c": 6.354, "beta": 116.51}, "sites": [["Mg", "4c", 0.1182, 0, 0.3837], ["Cd", "4c", 0.1219, 0.5252, 0.8632], ["Te", "2a", 0, 0.2572, 0], ["Te", "4c", 0.2498, 0.2652, 0.7406], ["Se", "2b", 0, 0.77, 0.5]], "relaxed_in": "r²SCAN+rVV10", "starting_structure": "a calculated one from the Open Quantum Materials Database"}, "ground_state": {"method": "r²SCAN+rVV10", "program": "our DFT code", "energy_above_hull_meV_per_atom": 42, "magnetic_order": "none"}, "notes_on_the_results": {"notes": ["VASP then ran DD-RSH-CAM on six of the defect's structures and on the perfect cell, with the atoms held. Those are the states that were stable in r²SCAN or might become so. The valence-band top is the perfect cell's highest level, moved by r²SCAN's step from its k-point to the true top, and the gap of 2.9 eV is DD-RSH-CAM's by our DFT code. These values leave out spin–orbit coupling, which narrows the ground state's gap by 0.20 eV. DD-RSH-CAM's share of exact exchange falls from 100% at short range to 17% at long range, which is the inverse of the crystal's electronic permittivity, and is half way between at 0.4 Å.", "A hybrid can put a charge's structures and spins in another order than r²SCAN+rVV10 does, and tends to favour bonds between anions. So any other one that r²SCAN+rVV10 had relaxed was to be repeated too, if by r²SCAN+rVV10's differences of energy it would come within 0.2 eV of being stable in DD-RSH-CAM, within 0.5 eV at a charge that DD-RSH-CAM hadn't yet run, or within 0.8 eV where it has more such bonds than r²SCAN+rVV10's choice. That added four runs, at a charge of +3, +2 and +1. For the charge of +2, a state with one more such bond lies 0.08 eV below the first one that DD-RSH-CAM ran, and takes its place. r²SCAN+rVV10 had put it about as low as its own choice. Four further states at a charge of +4 and +1 were left out, since r²SCAN+rVV10 holds their carriers only loosely. One of them may be stable all the same.", "As the Fermi level rises through the gap, the defect's charge goes from +3 to +2, then 0, then −1, then −2. (+3/+2) lies 0.09 eV above the valence-band top and 2.78 eV below the conduction-band bottom. (+2/0) lies 0.80 eV above the valence-band top and 2.07 eV below the conduction-band bottom. It takes more than one electron at once, and there the charge +1 lies at most 0.80 eV higher (which is what a free hole adds to the charge of 0), so the size of any negative U isn't known. (0/−1) lies 1.24 eV above the valence-band top and 1.64 eV below the conduction-band bottom. (−1/−2) lies 1.25 eV above the valence-band top and 1.63 eV below the conduction-band bottom.", "Counting from the valence-band top, the study from r²SCAN+rVV10's energies, in HSE06's gap of 2.3 eV, has (+2/0) at 0.42 eV; (0/−1) unsettled at 0.52 eV; (−1/−2) at 1.22 eV. That puts (+2/0) 1.91 eV and (−1/−2) 1.10 eV below HSE06's conduction-band bottom. That study's energy at a charge of −1 isn't plain r²SCAN's, whose self-interaction tends to spread a carrier. The trapped hole's energy is taken from its orbital, as calculated in the same structure without that carrier.", "At a charge of −2, its nearest Se (at first 2.57 Å away) moves about 0.15 Å inwards, and its 3 nearest Te (at first 2.78 Å away) move about 0.25 Å inwards. At a charge of −1, with one unpaired electron and 71% of the atoms' spin on one Te, its nearest Se (at first 2.57 Å away) moves about 0.15 Å inwards, and its 3 nearest Te (at first 2.78 Å away) move by up to 0.2 Å outwards and 0.3 Å inwards. At a charge of 0, its nearest Se (at first 2.57 Å away) moves about 0.15 Å inwards, and its 3 nearest Te (at first 2.78 Å away) move by 0.2 to 0.6 Å inwards, and two Te have formed a bond of 2.85 Å. At a charge of +2, one Te atom nearby moves 3.4 Å, into the empty site, and then has 1 Se at 2.85 Å and 2 Te at 2.92 Å. At a charge of +3, with one unpaired electron and 89% of the atoms' spin on three Te and one Se, one Te atom nearby moves 2.9 Å, into the empty site, and then has 1 Se at 2.75 Å and 2 Te at 2.89 Å.", "With self-interaction taken out, the study in r²SCAN traps a hole 1.22 eV from the valence-band top, at a charge of −1. Methods can differ by half an eV or more on such a carrier, even on one structure.", "At a charge of 0 or above, the vacancy's holes can bond the anions around it in many ways. So further starting structures brought those anions together, or moved one towards the empty site. The most promising new structures, if any, were also relaxed in r²SCAN+rVV10, and count where it finds them clearly lower. A still lower one isn't ruled out. That near the valence-band top, and at so high a charge, (+3/+2) may not lie in the gap at all, given the error of the correction for the cell's size.", "At a charge of +2 and +3 it has in effect become Te on Mg's site beside a vacancy of Te. No barrier to that change was calculated, so a plain vacancy may persist, with other levels. Only the nearest neighbours are listed, so longer bonds may be left out.", "The charge −1 is stable by only 0.01 eV, which is within this method's error, so it may not be stable at all."], "on_the_method": {"known_error": "This sort of defect wasn't checked systematically, but donors' levels deeper than 0.1 eV were 0.4 eV from measured ones on average, and anion vacancies' 0.2 eV."}}, "run_times": {"this_property": ["Our DFT code, r²SCAN DFPT permittivity and Born charges with their ground state (8 atoms, 60 k-points, 7×7×7 k-mesh for the density and further k-points of its own for the field's response): 2.3 min on 16 vCPUs (AMD EPYC).", "Our DFT code, RPA@r²SCAN dielectric matrix at one q-point with its ground state (8 atoms, 4 k-points, 1,072 empty bands, 150 eV screening cutoff): 30 s on 16 vCPUs (AMD EPYC).", "Our DFT code, DD-RSH-CAM single point (8 atoms, 32 k-points): 69 s on 16 vCPUs (AMD EPYC).", "Our DFT code, r²SCAN single point, 2 runs (8 atoms): 16 s (32 k-points) and 25 s (147 k-points) on 4 vCPUs (Intel Xeon).", "Our DFT code, r²SCAN single point with band energies, 2 runs (8 atoms, 32 k-points): 8 s (bands at 5 k-points) and 28 s (bands at 85 k-points) on 4 vCPUs (Intel Xeon 6975P-C).", "Our DFT code, HSE06 single point (8 atoms, 32 k-points): 58 s on 16 vCPUs (AMD EPYC).", "Our DFT code, r²SCAN single point with band energies (8 atoms, 75 k-points, bands at 4 k-points): 17 s on 4 vCPUs (AMD EPYC).", "Our DFT code, r²SCAN DFPT Γ-point phonons, permittivity and Born charges with their ground state (8 atoms, 60 k-points, 6×6×6 k-mesh for the density and further k-points of its own for the field's response): 1.8 min on 16 vCPUs (AMD EPYC).", "pydefect, finite-size charge corrections, 62 runs: 1 to 3 s each on 4 vCPUs, summing to 2.4 min.", "Its runs, timed or not, include those on the perfect crystal, and the semilocal search for the defect's structures."]}}